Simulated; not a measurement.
{"formula": "Ba3BiO", "space_group": "Pm-3m", "property": "electron–phonon coupling and superconductivity", "method": {"name": "Harmonic phonons and their coupling to the electrons by linear response in PBEsol, with spin–orbit coupling, and then the isotropic Eliashberg equations, with an assumed μ* of 0.13, the conventional value (arXiv:cond-mat/9604124), which we take at the phonons' root mean square energy", "program": "dft", "known_error": "In our tests on 11 heavy superconductors it gave 0.4 to 3.4 times the measured transition temperatures, and typically 0.8 times."}, "notes": ["The mesh of phonons stands for a supercell 16 Å wide. The electrons' smearing of 0.4 eV, with which the phonons were calculated, can hide a weak charge-density wave. For the sums over the Fermi surface, the phonons and their coupling were interpolated onto a much denser mesh.", "A transition temperature of zero means that none was found down to 0.1 K.", "Our own script gets the gap at 0 K, which is Δ and not 2Δ, from the isotropic transition by Mitrović's fit, the coherence length from that gap, and the penetration depth from λ and the plasma energy, as means over directions for a crystal without defects.", "It's in PBEsol since we don't run r²SCAN's linear response with spin–orbit coupling."], "caution": "Some of these results are doubtful; see the notes after them.", "values": {"electron_phonon_coupling_lambda": 0.39, "lambda_by_the_element_that_moves": {"Ba": 0.27, "Bi": 0.08, "O": 0.05}, "three_lowest_branches_share_of_lambda_percent": 15, "most_strongly_coupled_share_of_the_zone_that_gives_half_of_lambda_percent": 38, "superconducting_temperature_K": 0.15, "superconducting_temperature_at_other_mu_star_K": {"0.10": 0.36, "0.16": 0}, "superconducting_temperature_anisotropic_K": 0.18, "superconducting_temperature_by_mcmillans_formula_K": 0.17, "superconducting_temperature_by_allen_and_dynes_formula_K": 0.17, "superconducting_gap_meV": 0.023, "london_penetration_depth_nm": 69, "coherence_length_nm": 3300, "sommerfeld_coefficient_with_phonon_enhancement_mJ_per_K2_per_mol_of_formula_units": 9.0, "states_of_both_spins_at_fermi_level_per_eV_per_atom": 0.55, "plasma_energy_eV": 3.4, "root_mean_square_fermi_speed_1e6_m_per_s": 0.5, "coupling_weighted_logarithmic_mean_phonon_energy_meV": 9.7, "coupling_weighted_root_mean_square_phonon_energy_meV": 13, "lambda_times_mean_square_phonon_energy_meV2": 68, "phonon_energy_below_which_half_of_lambda_lies_meV": 8.9, "highest_phonon_energy_meV": 36}, "structure": {"cell": {"a": 5.412}, "sites": [["Ba", "3c", 0, 0.5, 0.5], ["Bi", "1a", 0, 0, 0], ["O", "1b", 0.5, 0.5, 0.5]], "relaxed_in": "r²SCAN+rVV10", "starting_structure": "a calculated one from the Alexandria database"}, "ground_state": {"method": "r²SCAN+rVV10", "program": "dft", "energy_above_hull_meV_per_atom": 25, "magnetic_order": "none"}, "notes_on_the_results": {"notes": ["The values aren't for the structure given, but for the one to which it relaxes again in PBEsol without dispersion forces or spin–orbit coupling, where its volume is 2.3% smaller.", "The anisotropic transition temperature is from equations that let the gap vary over the Fermi surface, and follow the density of states away from the Fermi level. At a quarter of that temperature, the middle 90% of the states at the Fermi level have gaps of 0.021 to 0.033 meV, a spread of 48% of their mean. With a transition under 1 K, that spread is unsure, and isn't among the values.", "With an eighth of the points on the mesh for the Fermi surface, λ comes out 2% higher, and the transition within 0.1 K. The full mesh's density of states is within 3% of the converged one. The phonons' own mesh wasn't refined. The phonons were calculated directly at none of the wavevectors that would double the primitive cell, so an instability there could be missed."]}, "run_times": {"this_property": ["PBEsol single point, 2 runs (5 atoms): 4 s (54 k-points) and 13 s (9×9×9 k-mesh) on 4 vCPUs (Intel Xeon).", "PBEsol relaxation (5 atoms, 256 k-points, 4 steps): 10 s on 4 vCPUs (Intel Xeon Platinum 8259CL).", "PBEsol+SOC DFPT electron–phonon coupling with its ground state, Boltzmann resistivity and Eliashberg equations (5 atoms, 6×6×6 k-mesh, 3×3×3 q-mesh, 18×18×18 fine k- and q-mesh): 6.9 min on 60 vCPUs (Intel Xeon).", "Together these used 7.0 vCPU-hours."]}}